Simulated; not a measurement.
{"formula": "Sc3MnGa3Ge2", "space_group": "P-62m", "property": "vacancy", "of": {"defect": "Ga vacancy", "ends_as": "Mn on Ga's site beside a vacancy of Mn", "charge": 0}, "method": {"name": "r²SCAN supercell, relaxed in a fixed cell", "program": "dft", "known_error": "In 25 pure metals the vacancy's energy was 0.3 eV from the measured one on average and up to 1.1 eV off; no alloy or metallic compound was checked, and of magnetic compounds only two oxides, whose O vacancies were 0.3 and 0.9 eV too high."}, "notes": ["It is in an antiferromagnetic supercell of 54 atoms that repeats every 10.4 Å.", "In the compound the chemical potential of Ga is at most its element's, and wherever it is lower, the vacancy costs less by as much.", "The remaining notes are on the crystal's structure and ground state.", "r²SCAN can give a metal moments that are too large, or that the real one lacks, and can choose the wrong order."], "structure": {"cell": {"a": 6.74, "c": 3.964}, "sites": [["Sc", "3f", 0.4152, 0, 0], ["Mn", "1a", 0, 0, 0], ["Ga", "3g", 0.7586, 0, 0.5], ["Ge", "2d", "1/3", "2/3", 0.5]], "relaxed_in": "r²SCAN", "starting_structure": "a calculated one from the Alexandria database"}, "values": {"formation_energy_with_its_atom_put_in_its_element_eV": 0.88, "the_same_with_no_atom_moved_eV": 1.62, "element_as": "α-Ga (space group Cmce)", "change_of_net_moment_muB": 0.7}, "ground_state": {"method": "r²SCAN", "program": "dft", "energy_above_hull_meV_per_atom": 25, "magnetic_order": "antiferromagnetic"}, "notes_on_the_results": {"notes": ["Relaxing moves the nearest atoms: 2 Mn by between 2.49 Å inwards and 0.01 Å outwards; 2 Ge by 0.10 Å inwards on average; 2 Ga by 0.11 Å inwards on average; 2 Sc by 0.02 Å outwards on average. One Mn atom moves into the empty site and leaves its own, so the defect is an antisite beside a vacancy of Mn. The distances that shorten by 0.4 Å or more, to under 3.6 Å, are 1 Mn–Mn from 3.96 to 2.55 Å, 2 Ge–Mn from 4.37 to 2.55 Å, 1 Mn–Sc from 3.94 to 3.10 Å, 1 Mn–Sc from 5.59 to 3.13 Å and 2 Mn–Sc from 4.85 to 3.18 Å.", "A learned potential (PET-OMat) gave DFT its first guess. It also pushed the atoms around this vacancy to look for other minima, and the lowest that it reached in that way led DFT to the form that counts. Such a search can miss a still lower one. Also relaxed: the same site from its first guess, 0.59 eV higher (its largest move is Ge's 0.12 Å)."]}, "run_times": {"this_property": ["The learned potential PET-OMat, relaxations of a supercell with a vacancy (53 atoms, 1 defect position): 37 s on 16 vCPUs (AMD EPYC).", "r²SCAN relaxation in a fixed cell, 3 runs (3×3×3 k-mesh, spin-polarised): from 15 min (54 atoms, 4 steps) to 32 min (53 atoms, 5 steps) on 16 vCPUs (Intel Xeon), summing to 64 min.", "r²SCAN single point, 2 runs (spin-polarised): 7.4 min (53 atoms, 3×3×3 k-mesh) and 9.8 min (18 atoms, 525 k-points) on 16 vCPUs.", "r²SCAN single point (18 atoms, 81 k-points, spin-polarised): 59 s on 4 vCPUs (Intel Xeon).", "r²SCAN single point (53 atoms, 175 k-points, spin-polarised): 31 min on 32 vCPUs (Intel Xeon).", "Together these used 38 vCPU-hours.", "Its runs, timed or not, include those on the perfect crystal, but not any shared ones behind its element's energy."]}}